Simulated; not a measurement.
{"formula": "V3Se4", "space_group": "C2/m", "property": "Bader charges", "method": {"name": "r²SCAN, with Bader's analysis of the density", "program": "our DFT code", "known_error": "In our tests on over 100 crystals, our DFT code's and VASP's mean charges of an element differed by 0.01 e in the median, and by about 0.3 e at most, in perchlorates, where our DFT code's match a calculation with all the electrons."}, "notes": ["Sites are numbered by element in the order of the structure's list, and are given only where an element's atoms differ by 0.05 e or more.", "A Bader charge is not an oxidation state: in a salt it's usually smaller, and in an alloy it also counts how the atoms share the space.", "Our own script averages the atoms' charges, and gives any maximum of the density on a bond between two like atoms of a non-metal or metalloid to those atoms.", "Electrons between the atoms, as in an electride, count as an atom's unless the density has a maximum there.", "The remaining notes are on the crystal's structure and ground state.", "r²SCAN can give a metal moments that are too large, or that the real one lacks, and can choose the wrong order.", "r²SCAN's large moments on V made several metals' volumes over 5% too large in our tests."], "caution": "The crystal's structure or ground state is in some doubt; see the notes after the results.", "structure": {"cell": {"a": 13.31, "b": 3.6, "c": 6.352, "beta": 116.9}, "sites": [["V", "2a", 0, 0, 0], ["V", "4i", 0.2569, 0, 0.2913], ["Se", "4i", 0.1147, 0, 0.448], ["Se", "4i", 0.3647, 0, 0.0259]], "relaxed_in": "r²SCAN", "starting_structure": "a measured one from the Crystallography Open Database"}, "values": {"mean_charges_e": {"V": 1.33, "Se": -1.0}, "charges_of_unlike_sites_e": {"Se1": -0.97, "Se2": -1.04}, "mean_basin_volumes_Å3": {"V": 10.8, "Se": 25.9}}, "ground_state": {"method": "r²SCAN", "program": "our DFT code", "energy_above_hull_meV_per_atom": 0, "magnetic_order": "antiferromagnetic"}, "notes_on_the_results": {"notes": ["The remaining notes are on the crystal's structure and ground state.", "Its volume ends 6% larger than in the measured structure from which it began, which is beyond the usual error.", "In its magnetic order, a distortion strains the crystal by up to 1.1% and shifts atoms by up to 0.04 Å, which is averaged out in the structure that is given.", "The ground state's bands, in r²SCAN, touch or overlap only slightly, and that functional can close a real gap."]}, "run_times": {"this_property": ["Our DFT code, r²SCAN single point with Bader charges (14 atoms, 480 k-points, spin-polarised): 79 s on 16 vCPUs (AMD EPYC)."]}}